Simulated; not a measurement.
{"formula": "Ag4IBr3", "space_group": "I-42m", "property": "orbital make-up of the electronic states", "method": {"name": "r²SCAN+rVV10, with Löwdin's projections of the states", "program": "our DFT code", "known_error": "In our tests on 61 crystals, our DFT code and VASP agreed within 0.05 eV on a centre and 1 point on a share nine times in ten, but another choice of orbitals often changes a share by 10 to 60% of itself, and typically moves a centre by 0.1 eV, or by 0.3 for an early metal's d and 0.7 for a metal's p."}, "notes": ["Our DFT code projects the states on free atoms' orbitals, made orthogonal by Löwdin's method, and our own script averages over energy, so counts and shares are approximate.", "A shell's centre is the mean energy of the middle 80% of its filled states, over all its element's atoms, and its marks are the means around their 10% and 90% points. Its count includes its share of the bonds, so a formally empty shell has one too.", "Energies are from the valence-band top, and states are counted down to −12 eV, or −17 for I 5p and Br 4p. A shell may have gaps between its marks, so its centre is a mean and needn't be a level. Weight in a distant band can pull a mark far out, and the centre too.", "The shares of the highest filled and the lowest empty state are means over any states that are degenerate with them. Those within 0.3 eV can differ, since a flatter band nearby can outweigh that state.", "These states are calculated without spin–orbit coupling, which would split Br 4p and I 5p.", "The remaining notes are on the crystal's structure and ground state.", "r²SCAN+rVV10 puts Cu's and Ag's filled d levels too high, so such a compound's gap is typically 1 to 2 eV too narrow, and can close.", "With spin–orbit coupling a gap in r²SCAN+rVV10 is usually too narrow, so it needn't be nearer the real one than the gap without."], "caution": "Some of these results are doubtful; see the notes after them.", "structure": {"cell": {"a": 6.259, "c": 12.586}, "sites": [["Ag", "8i", 0.2421, 0.2421, 0.3715], ["I", "2a", 0, 0, 0], ["Br", "2b", 0, 0, 0.5], ["Br", "4d", 0, 0.5, 0.25]], "relaxed_in": "r²SCAN+rVV10", "starting_structure": "a calculated one from the Open Quantum Materials Database"}, "values": {"filled_shells": {"Ag 4d": {"electrons_per_atom": 9.9, "centre_eV": -2.63, "lower_mark_eV": -4.1, "upper_mark_eV": -1.1}, "I 5p": {"electrons_per_atom": 5.4, "centre_eV": -2.48, "lower_mark_eV": -4.1, "upper_mark_eV": -0.5}, "Br 4p": {"electrons_per_atom": 5.6, "centre_eV": -3.08, "lower_mark_eV": -4.3, "upper_mark_eV": -0.8}}, "shares_within_0.3_eV_of_the_valence_band_top_percent": {"Ag 4d": 40, "Br 4p": 37, "I 5p": 21, "the rest": 1}, "shares_within_0.3_eV_of_the_conduction_band_bottom_percent": {"Br 4p": 4, "I 5p": 2, "Ag 4d": 1, "the rest": 93}, "shares_of_the_highest_filled_state_percent": {"Ag 4d": 40, "Br 4p": 40, "I 5p": 20}, "shares_of_the_lowest_empty_state_percent": {"the rest": 100}}, "ground_state": {"method": "r²SCAN+rVV10", "program": "our DFT code", "energy_above_hull_meV_per_atom": 63, "magnetic_order": "none"}, "notes_on_the_results": {"notes": ["The rest of the states lies in shells that aren't named, such as most elements' outer s, or in no orbital, as between the atoms. At the conduction-band bottom it is so large that the named shells are a poor description. Most metals' empty p shells aren't projected on, so their neighbours' counts and shares take in part of that weight."]}, "run_times": {"this_property": ["Our DFT code, r²SCAN+rVV10 single point with density of states (8 atoms, 5×5×5 k-mesh, 10×10×10 k-mesh for the density of states): 23 s on 16 vCPUs (Intel Xeon)."]}}